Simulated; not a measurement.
{"formula": "CsSmCdSe3", "space_group": "Cmcm", "property": "relaxed structure and ground state", "method": {"name": "PBE", "program": "our DFT code", "in_general": "The crystal is relaxed with density functional theory in our DFT code, a plane-wave PAW code, using PBE, a GGA functional, with spin. DFT starts from a learned potential's guess (PET-MAD or PET-OMat) where that lies near the starting structure, and from the starting structure too where the guess goes far. A few collinear magnetic orders are tried wherever a moment survives, and the relaxation keeps the starting symmetry unless such an order lowers it. All this is at 0 K, for perfectly ordered crystals, without zero-point energy, spin–orbit coupling, a Hubbard U or long-range dispersion forces.", "caveats": ["Holding 4f in the core can leave false steps in formation energy against La and Lu, which keep it in the valence. We haven't measured them in PBE. A frozen 4f shell overstates the lanthanides' contraction. In our r²SCAN tests against measured cells, insulators' volumes were typically 2% too large with Pr or Nd and 1 to 2% too small with Dy to Tm, against 0.5% too large with Y, La or Lu.", "Our PAW files hold the 4f electrons of Sm in the core, as those of a trivalent ion, so its 4f moments and levels are left out unless a method treats that shell by name."]}, "notes": ["Sm is calculated as trivalent, with its 4f electrons held in the core, so their moment and levels are left out. Its PAW file is pslibrary's, regenerated by Quantum ESPRESSO 7.5's atomic code with an added f projector that was set by agreement with VASP.", "Holding 4f in the core can leave false steps in formation energy against La and Lu, which keep it in the valence. We haven't measured them in PBE. A frozen 4f shell overstates the lanthanides' contraction. In our r²SCAN tests against measured cells, insulators' volumes were typically 2% too large with Pr or Nd and 1 to 2% too small with Dy to Tm, against 0.5% too large with Y, La or Lu."], "structure": {"cell": {"a": 4.363, "b": 16.366, "c": 11.357}, "sites": [["Cs", "4c", 0, 0.2552, 0.25], ["Sm", "4a", 0, 0, 0], ["Cd", "4c", 0, 0.5378, 0.25], ["Se", "4c", 0, 0.9388, 0.25], ["Se", "8f", 0, 0.3818, 0.5499]], "relaxed_in": "PBE", "starting_structure": "a measured one from the Crystallography Open Database", "before_relaxation": {"space_group": "Cmcm", "cell": {"a": 4.3, "b": 15.779, "c": 11.201}, "sites": [["Cs", "4c", 0, 0.2575, 0.25], ["Sm", "4a", 0, 0, 0], ["Cd", "4c", 0, 0.5407, 0.25], ["Se", "4c", 0, 0.9397, 0.25], ["Se", "8f", 0, 0.3783, 0.5488]]}}, "values": {"volume_Å3_per_atom": 33.79, "density_g_per_cm3": 5.18, "formation_energy_eV_per_atom": -1.379, "band_gap_eV": 2.02, "least_direct_gap_eV": 2.02, "magnetic_order_without_4f_moments": "none"}, "measured": ["Measured at 153 K: a = 4.300 Å, b = 15.779 Å and c = 11.201 Å (Mitchell et al., Inorganic Chemistry, 2003; COD 4313791). The relaxed volume is 6.7% larger. In the measured cell, the relaxed fractional coordinates put every atom within 0.06 Å of its measured place."], "notes_on_the_results": {"notes": ["Relaxed CsSmCdSe₃: space group Cmcm, 12 atoms in the primitive cell, 33.79 Å³ per atom, 5.18 g/cm³", "Neighbours: Cs has 8 Se (2 at 3.71, 4 at 3.87 and 2 at 3.99 Å). Sm has 6 Se (4 at 2.97 and 2 at 3.01 Å) [SmSe₆ octahedron, angles 85 to 95°]. Cd has 4 Se (2 at 2.62 and 2 at 2.72 Å) [CdSe₄ tetrahedron, angles 107 to 120°]. Se1 has 2 Cd at 2.72 Å (107° apart), 2 Sm at 3.01 Å and 2 Cs at 3.71 Å. Se2 has 1 Cd at 2.62 Å, 2 Sm at 2.97 Å and 3 Cs (2 at 3.87 and 1 at 3.99 Å). The shortest Sm–Cd distance is 3.63 Å.", "Formation energy: −1.379 eV per atom, from bcc Cs (space group Im-3m), rhombohedral Sm (space group R-3m), hcp Cd (space group P6_3/mmc) and trigonal Se (space group P3_121).", "Magnetism: no moments survive from a start with parallel spins. Sm's 4f moment is left out, since its 4f electrons are held in the core.", "Band gap (PBE): 2.02 eV, direct, at Γ."]}, "run_times": {"this_calculation": ["Our DFT code, PBE single point, 2 runs (12 atoms): 14 s (24 k-points, spin-polarised) and 16 s (120 k-points) on 4 vCPUs (AMD EPYC).", "Our DFT code, PBE relaxation (12 atoms, 24 k-points, 7 steps): 84 s on 4 vCPUs (Intel Xeon).", "Our DFT code, PBE single point with band energies, 2 runs (12 atoms, 24 k-points): 16 s (bands at 4 k-points) and 19 s (bands at 49 k-points) on 4 vCPUs.", "Together these used 9.9 vCPU-minutes."]}}